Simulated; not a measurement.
{"property": "XPS core-level shifts at a defect", "host": "α-Al₂O₃", "formula": "Al2O3", "space_group": "R-3c", "defect": "Ca on a site of Al next to Cl on a site of O", "symbol": "Ca_Al–Cl_O(0)", "charge": 0, "series": ["Core-level shifts of Ca in α-Al₂O₃", "Core-level shifts of Cl in α-Al₂O₃", "Core-level shifts of the host's atoms around a guest on a site of Al next to Cl on a site of O in α-Al₂O₃"], "method": "Every value is calculated by DFT, and not measured, in the plane-wave PAW program VASP 6.6.1. The cell has 190 sites, on a lattice from r²SCAN in our DFT code, with one mean-value k-point, a cutoff of 410 eV and the PAW files Al_GW, Ca_sv, Cl_GW and O. The start is the lowest state of this charge in an earlier search of many sites, shapes and spins, in r²SCAN and HSE06. Its relaxation is in the meta-GGA r²SCAN, as a closed shell. That state's bonds, charges and core levels are used to choose at most three atoms, within 5.5 Å of the defect. On that structure, r²SCAN, the screened hybrid HSE06 and the GGA PBEsol give each one's binding energy as the difference of two total energies (ΔSCF), without and with a whole core hole. Its electron leaves the cell, the valence electrons relax, and the atoms and the other core electrons are held. The hole has no spin, and there is no spin–orbit coupling. Such an energy holds a constant of the PAW file, so only its shift is given, from a reference in the same supercell. Our own code aligns each cell with the perfect one by its far atoms' core levels, and takes out the potential of a charged defect's images, as Kumagai and Oba's point charges (Phys. Rev. B 89, 195205) in the crystal's calculated static permittivity. Bader charges are from critic2, with the smooth valence density summed in the whole density's basins, so they can differ from all-electron ones. The warm-ups start from neutral atoms' density, which in a charged cell draws a harmless warning from VASP's mixer (BRMIX).", "definitions": "A positive shift is to a higher binding energy. It's that between two peaks of one sample, with one Fermi level, in the limit of few defects. A defect that moves the Fermi level also moves all the peaks together, which isn't counted. A charged defect's own potential is counted, with no screening by free carriers or by a nearby defect of the other sign. The initial-state part is from the Kohn–Sham core level in the ground state, and the screening part is the rest, which is negative where the electrons screen the hole better than at the reference. The final state is the one that an SCF with a closed shell reached, and there are no satellites, widths or intensities. Few atoms lie beside a dilute defect, so a shift doesn't show that its peak could be seen. A small v is a vacancy.", "lab_check": "This method missed its lab check, whose mark was a mean miss of 25%. On 36 shifts of a host's atom with one or two known bonds changed, r²SCAN's mean miss was 0.63 eV, or 56% of the measured shifts' mean size (59% in HSE06 and 52% in PBEsol). Of the 34 that were measured at 0.3 eV or more, it gave 33 the right sign and 1 almost no shift, but it gave the smaller shift of Si–H in silicon the wrong sign. All are lines of O, C, Si, Ge or As, so no metal's line was checked, and none was measured at a lone defect in a bulk crystal. They are of the same bond at a surface, at an interface or in a film, where its strain, screening and charge differ. Our shift was too large in 13 of the 14 where our defect was charged (mostly O–H), and too small in 15 of the 22 where it was neutral. On 6 shifts between two forms of a guest, mostly in heavily doped or implanted samples, r²SCAN's mean miss was 2.55 eV (89%), with every sign right. Most of that miss is from two shifts in SiO₂ between forms of opposite charge, which it made about 2.5 times too large.", "known_error": "In our tests in r²SCAN, a cell about twice as large moved 35 shifts at 16 charged defects by a mean 0.02 eV (1.5% of their mean size) and at most 0.08, and 12 shifts at 6 neutral ones by a mean 0.04 eV (6%) and at most 0.15, at a deep defect in silicon. A cutoff of 600 eV with harder PAW files for the light elements moved 20 shifts by a mean 0.01 eV (0.7%). Like atoms' core levels in the perfect cells differ by up to 0.04 eV, and mostly by under 0.01, so a shift of under 0.1 eV means little. Searching 61 defects again, with three times the random moves, found a lower state at 7 of their 183 stable charges (4%).", "notes": ["In our tests on a few gas molecules, the frozen core of this PAW file for Al put two Al 2p shifts a mean 0.15 eV (12%) off all-electron ΔSCF's in PySCF."], "lines": [{"line": "Ca 2p", "atom": "Ca1", "which": "the defect's own Ca", "neighbours_in_r²SCAN": "6 O at 2.02 to 2.85 Å and 1 Cl at 2.49 Å", "Bader_charge_in_r²SCAN_e": 1.49, "against": "the line of Ca_Al(-1) in the same crystal", "shift_eV": {"r²SCAN": 0.73, "HSE06": 0.75, "PBEsol": 0.68}, "agreement_between_methods": "The three methods agree on the sign. They span 0.07 eV, or 10% of their mean size.", "parts_in_r²SCAN_eV": {"initial_state": 0.88, "screening": -0.15}, "alignment_and_images_included_in_r²SCAN_eV": 0.42, "reference_sites_in_r²SCAN": [{"neighbours": "6 O at 2.08 to 2.29 Å", "Bader_charge_e": 1.49}]}, {"line": "Cl 2p", "atom": "Cl2", "which": "the defect's own Cl", "neighbours_in_r²SCAN": "3 Al at 2.13 to 2.24 Å, 1 Ca at 2.49 Å and 5 O at 2.70 to 2.73 Å", "Bader_charge_in_r²SCAN_e": -0.87, "against": "the line of Cl_O(+1) in the same crystal", "shift_eV": {"r²SCAN": -0.82, "HSE06": -0.82, "PBEsol": -0.79}, "agreement_between_methods": "The three methods agree on the sign. They span 0.03 eV, or 4% of their mean size.", "parts_in_r²SCAN_eV": {"initial_state": -0.85, "screening": 0.03}, "alignment_and_images_included_in_r²SCAN_eV": -0.34, "reference_sites_in_r²SCAN": [{"neighbours": "4 Al at 2.13 to 2.26 Å and 8 O at 2.66 to 2.76 Å", "Bader_charge_e": -0.91}]}, {"line": "Al 2p", "atom": "Al6", "which": "the Al whose bonds the defect changes most, or one of several such, which is on or near a site of its own, 2.1 Å from the nearest part of the defect", "neighbours_in_r²SCAN": "5 O at 1.78 to 2.01 Å and 1 Cl at 2.13 Å", "Bader_charge_in_r²SCAN_e": 2.49, "against": "the line of Al in the perfect crystal", "shift_eV": {"r²SCAN": 0.06, "HSE06": 0.05, "PBEsol": 0.04}, "agreement_between_methods": "The three methods agree that it's within 0.1 eV of zero. They span 0.02 eV.", "parts_in_r²SCAN_eV": {"initial_state": 0.17, "screening": -0.11}, "alignment_and_images_included_in_r²SCAN_eV": 0.09, "reference_sites_in_r²SCAN": [{"neighbours": "6 O at 1.86 to 1.97 Å", "Bader_charge_e": 2.51}]}], "structure_in_r²SCAN": {"shape": "One Ca lies 0.53 Å from a 6-fold site of Al, with 6 O at 2.02 to 2.85 Å and 1 Cl at 2.49 Å. One Cl lies on a 4-fold site of O, with 3 Al at 2.13 to 2.24 Å, 1 Ca at 2.49 Å and 5 O at 2.70 to 2.73 Å. Those two atoms are 2.49 Å apart.", "largest_force_eV_per_Å": 0.03, "nearest_and_most_shifted_atoms": {"columns": "atom, x, y and z (Å from the defect's middle), Bader charge (e), and initial-state shift (eV; Al 2p, Ca 2p, Cl 2p and O 1s) from its own site in the perfect crystal, or for one of the defect's own atoms from its reference", "rows": ["Ca1 -0.406 0.741 0.915 +1.49 +0.88", "Cl2 0.406 -0.741 -0.915 -0.87 -0.85", "O3 -1.356 2.494 1.263 -1.61 -0.88", "O4 -1.488 -1.011 1.252 -1.62 -0.74", "O5 1.629 0.480 1.323 -1.62 -0.71", "Al6 -0.536 -2.354 -1.931 +2.49 +0.17", "Al7 2.304 -0.762 0.096 +2.49 -0.02", "Al8 -0.512 0.764 -2.290 +2.50 +0.05", "O9 0.300 1.988 -1.014 -1.63 -0.58", "O10 -1.941 0.635 -1.027 -1.64 -0.57", "O11 1.309 -2.021 1.288 -1.67 +0.06", "O12 -1.151 -0.869 -3.130 -1.66 +0.01", "O13 1.016 -2.171 -3.144 -1.67 +0.13", "O14 1.205 0.755 -3.105 -1.67 +0.04", "O15 2.749 -2.245 -0.897 -1.67 +0.11", "O16 0.489 -3.535 -0.956 -1.67 +0.12", "O17 -1.224 -3.442 -3.166 -1.67 +0.31", "O18 -1.130 4.791 1.207 -1.66 -0.42", "O19 -3.614 -2.039 1.214 -1.67 -0.34"]}, "references": {"Ca_Al(-1)": "One Ca lies on a 6-fold site of Al, with 6 O at 2.08 to 2.29 Å.", "Cl_O(+1)": "One Cl lies on a 4-fold site of O, with 4 Al at 2.13 to 2.26 Å and 8 O at 2.66 to 2.76 Å."}, "primitive_cell_Å": ["-4.7596 0.0000 0.0000", "2.3798 -4.1219 0.0000", "-2.3798 1.3740 4.3321"], "supercell_matrix": [[-2, -3, -1], [0, 2, -1], [3, 0, -1]], "nearest_image_Å": 12.7}, "run_times": ["r²SCAN relaxation in VASP, with core levels and a triplet's single point, 3 runs (190 atoms): 736 to 1,151 s each on 16 vCPUs (AMD EPYC, Intel Xeon).", "r²SCAN relaxation of the perfect cell in VASP, with core levels and Bader charges (190 atoms): 284 s on 16 vCPUs (AMD EPYC).", "r²SCAN single point in VASP, and its Bader charges in critic2, 4 runs (190 atoms): 166 to 329 s each on 16 vCPUs (AMD EPYC, Intel Xeon).", "r²SCAN single points without a core hole and with each, in VASP, from a semilocal warm-up, 5 runs (190 atoms): 305 to 1,310 s each on 16 vCPUs (AMD EPYC, Intel Xeon).", "HSE06 single point without a core hole, in VASP, from a semilocal warm-up, 4 runs (190 atoms): 737 to 1,359 s each on 16 vCPUs (AMD EPYC, Intel Xeon).", "HSE06 single point with a core hole, in VASP, from a semilocal warm-up, 7 runs (190 atoms): 929 to 1,646 s each on 16 vCPUs (AMD EPYC, Intel Xeon).", "PBEsol single points without a core hole and with each, in VASP, from a semilocal warm-up, 5 runs (190 atoms): 177 to 398 s each on 16 vCPUs (AMD EPYC, Intel Xeon).", "PBEsol single point without a core hole, in VASP, from a semilocal warm-up (190 atoms): 63 s on 16 vCPUs (Intel Xeon)."]}